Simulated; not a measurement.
{"formula": "Y2Pt6Si", "space_group": "C2/m", "property": "optical response and colour of a metal", "method": {"name": "r²SCAN", "program": "dft", "known_error": "In our tests on 21 metals, its reflectance near 633 nm missed the measured one by 4 percentage points in the median, but by 19 to 28 in copper, TiN and AuAl₂, and in an earlier test by 38 in VN."}, "notes": ["The spectrum is that of independent particles, without local fields or spin–orbit coupling. The free electrons' damping isn't calculated, but taken as 0.1 eV. The transitions between bands are smeared by 0.1 eV, and their lifetimes, which would smooth peaks and dips, are left out.", "A reflectance is a flat surface's at normal incidence, and the colour is that of its mirror reflection in daylight. They and ε are means over polarisations. The film is free-standing and has that mean ε, and the sunlight is AM1.5G. The sphere is far smaller than the wavelength, and a value for a range is a mean over photon energy.", "The lowest plasmon is taken as the first energy at which ε₁ rises through zero with an ε₂ under 2, or under 5 if that zero is sharp. The strongest peak of energy loss can lie far higher. Over 8 eV ε₁ often grazes zero, so the plasmon can be many eV wide, and another zero could have counted. Its energy hasn't been tested against measurement."], "values": {"unscreened_plasma_energy_of_free_electrons_eV": 3.75, "least_unscreened_plasma_energy_over_polarisations_eV": 3.52, "polarisation_of_plasmon_and_onset": "in the direction in which the crystal conducts best", "lowest_plasmon_eV": 12.89, "interband_onset_eV": null, "reflectance_percent": {"450 nm": 54, "550 nm": 55, "633 nm": 58, "650 nm": 59}, "permittivity_at_633_nm": {"ε1": -1.8, "ε2": 24}, "interband_ε2": {"0.5 eV": 64, "0.75 eV": 39, "1 eV": 26, "1.25 eV": 31, "1.5 eV": 32, "2 eV": 23, "3 eV": 14, "5 eV": 7.5}, "plasmonic_quality_−ε1/ε2_at_633_nm": 0.08, "colour_CIELAB": {"L*": 79, "a*": 1, "b*": 2, "C*": 2}, "sunlight_absorbed_by_an_opaque_piece_percent": 42, "daylight_through_a_10_nm_film_percent": 21, "width_of_hyperbolic_range_eV": 0.0, "absorption_of_a_small_sphere_in_water_um2_per_um3": {"400 to 700 nm": 14, "700 to 1350 nm": 4.4}, "mean_interband_ε2_from_800_to_2500_nm": 36}, "structure": {"cell": {"a": 9.628, "b": 5.586, "c": 6.101, "beta": 104.3}, "sites": [["Y", "4i", 0.3557, 0, 0.1414], ["Pt", "4i", 0.1226, 0, 0.7037], ["Pt", "8j", 0.1325, 0.2547, 0.3048], ["Si", "2a", 0, 0, 0]], "relaxed_in": "r²SCAN", "starting_structure": "a calculated one from the Alexandria database"}, "ground_state": {"method": "r²SCAN", "program": "dft", "energy_above_hull_meV_per_atom": 29, "magnetic_order": "none"}, "notes_on_the_results": {"notes": ["The free electrons' plasma energy is 3.75 eV (4.1 at 41° from a, 3.6 at 26° from c and 3.5 along b). The plasmon is given for light polarised in the direction in which the crystal conducts best. That polarisation's ε₁ first rises through zero at 1.13 eV, but with an ε₂ of 29 that is too damped to count as a plasmon. The lowest zero that is sharp, or has little loss, is the plasmon at 12.89 eV.", "For light polarised in the direction in which the crystal conducts best, the ε₂ of the transitions between bands is already over 1 at 0.3 eV, the lowest energy that is looked at, so no onset is given. A clear window, in which it stays under 1 just above the plasmon, is looked for only where the plasmon lies under 5 eV.", "At 633 nm, by axis, ε is −6.4 + 22i at 11° from a, −0.36 + 22i at 25° from c and 1.2 + 29i along b. Depending on the polarisation, the reflectance runs from 55 to 61%, a contrast of 6 points.", "The absorption of a small sphere of it in water has no strong, clear peak between 0.5 and 5 eV, but rises to 65 μm² per μm³ by 5 eV. The sphere's plasmon needs ε₁ near −3.5 and a small ε₂.", "From 5.72 eV to 6.79 eV, ε₁ is negative for one polarisation and positive for another, and that is the widest of several such stretches. But to count as hyperbolic it has to be larger in size than ε₂ in both, and no such range is 0.05 eV wide. Within that stretch it comes nearest at 6.56 eV, where ε is −0.74 + 6.0i at 3° from c and 0.69 + 6.0i along b.", "The remaining notes are on the crystal's structure and ground state.", "The crystal lies 29 meV per atom above another structure of this formula, one built by analogy with a form of Y₂Pt₆B, in space group R-3m."]}, "run_times": {"this_property": ["r²SCAN single point with independent-particle optics (9 atoms, 384 k-points, 88 empty bands, k·p interpolation between the k-points): 57 min on 4 vCPUs (AMD EPYC)."]}}